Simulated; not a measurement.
{"formula": "Ni3B", "space_group": "Cmcm", "property": "electric field gradients and quadrupole couplings", "method": {"name": "r²SCAN", "program": "our DFT code", "known_error": "In our tests on 74 crystals, 83 quadrupole couplings of various elements lay typically 10% from the measured ones, and within 25% four times in five, though small ones can be far off."}, "notes": ["The gradients are for atoms at rest. Vzz is the tensor's principal value of largest size. A coupling is the size of eQVzz/h, for the isotope's tabulated quadrupole moment Q (Stone, IAEA, INDC(NDS)-0833, 2021). A site's number counts its element's sites in the structure's order."], "caution": "Some of these results are doubtful; see the notes after them.", "structure": {"cell": {"a": 2.733, "b": 8.073, "c": 6.629}, "sites": [["Ni", "4c", 0, 0.0755, 0.25], ["Ni", "8f", 0, 0.3613, 0.0644], ["B", "4c", 0, 0.7612, 0.25]], "relaxed_in": "r²SCAN", "starting_structure": "a calculated one from the Alexandria database"}, "values": {"sites": {"Ni1": {"Vzz_1e21_V_per_m2": 3.08, "asymmetry": 0.71, "isotope": "61Ni", "quadrupole_coupling_size_MHz": 12.1, "highest_NQR_line_MHz": 6.52}, "Ni2": {"Vzz_1e21_V_per_m2": -2.46, "asymmetry": 0.08, "isotope": "61Ni", "quadrupole_coupling_size_MHz": 9.64, "highest_NQR_line_MHz": 4.82}, "B": {"Vzz_1e21_V_per_m2": -0.23, "asymmetry": 0.27, "Vzz_axis": "along a", "isotope": "11B", "quadrupole_coupling_size_MHz": 0.227, "highest_NQR_line_MHz": 0.115}}}, "ground_state": {"method": "r²SCAN", "program": "our DFT code", "energy_above_hull_meV_per_atom": 32, "magnetic_order": "none"}, "notes_on_the_results": {"notes": ["By Löwdin's projections, B's p orbital along the axis of Vzz holds 0.92 electrons, and the two across it 0.97 each on average. These counts move charge from anions to cations, so they compare only between sites with like neighbours, and to about 0.03 electron. In our tests an imbalance of under 0.2 electron followed the gradient poorly.", "The gradient at Ni1 and Ni2 is less sure than the known error says. In our repeats of gradients over 0.3 × 10²¹ V/m² that passed our other checks, our DFT code's and VASP's sizes differed by over a quarter at 17 of 48 sites of Ni and 12 of 44 of Ir, against 4% of all others.", "At Ni1 and Ni2, a coarser mesh of k-points may change the gradient by up to a quarter, or by 0.04 × 10²¹ V/m² where it is small.", "The remaining notes are on the crystal's structure and ground state.", "The crystal lies 32 meV per atom above another structure of this formula, a measured one (COD 8102955) in space group Pnma."]}, "run_times": {"this_property": ["Our DFT code, r²SCAN single point with electric field gradients, 2 runs (8 atoms): 14 s (2,592 k-points) and 22 s (5,292 k-points) on 16 vCPUs (AMD EPYC).", "Our DFT code, r²SCAN single point (8 atoms, 1,176 k-points): 38 s on 4 vCPUs (AMD EPYC).", "Together these used 12 vCPU-minutes."]}}